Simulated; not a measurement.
{"formula": "ScHf3N", "space_group": "Pmn2_1", "property": "electric field gradients and quadrupole couplings", "method": {"name": "r²SCAN", "program": "dft", "known_error": "In our tests on 74 crystals, 83 quadrupole couplings of various elements lay typically 10% from the measured ones, and within 25% four times in five, though small ones can be far off."}, "notes": ["The gradients are for atoms at rest. Vzz is the tensor's principal value of largest size. A coupling is the size of eQVzz/h, for the isotope's tabulated quadrupole moment Q (Stone, IAEA, INDC(NDS)-0833, 2021). A site's number counts its element's sites in the structure's order.", "Spin–orbit coupling is left out, which can move the gradients at and beside Hf. In our tests it moved some heavy elements' by next to nothing, and Bi's in Bi₂Se₃ by over half."], "caution": "Some of these results are doubtful; see the notes after them.", "structure": {"cell": {"a": 6.445, "b": 5.637, "c": 5.139}, "sites": [["Sc", "2a", 0, 0.1745, 0], ["Hf", "2a", 0, 0.8295, 0.5007], ["Hf", "4b", 0.2487, 0.3516, 0.5099], ["N", "2a", 0, 0.5098, 0.7538]], "relaxed_in": "r²SCAN", "starting_structure": "a calculated one from the Alexandria database"}, "values": {"sites": {"Sc": {"Vzz_1e21_V_per_m2": -1.56, "asymmetry": 0.86, "Vzz_axis": "at 14° to its shortest bond (to N)", "isotope": "45Sc", "quadrupole_coupling_size_MHz": 8.3, "highest_NQR_line_MHz": 1.64}, "Hf1": {"Vzz_1e21_V_per_m2": -20.4, "asymmetry": 0.01, "isotope": "177Hf", "quadrupole_coupling_size_MHz": 1662, "highest_NQR_line_MHz": 356}, "Hf2": {"Vzz_1e21_V_per_m2": -22.5, "asymmetry": 0.51, "isotope": "177Hf", "quadrupole_coupling_size_MHz": 1837, "highest_NQR_line_MHz": 383}, "N": {"Vzz_1e21_V_per_m2": -0.44, "asymmetry": 0.49, "isotope": "14N", "quadrupole_coupling_size_MHz": 0.217, "highest_NQR_line_MHz": 0.189}}}, "ground_state": {"method": "r²SCAN", "program": "dft", "energy_above_hull_meV_per_atom": 73, "magnetic_order": "none"}, "notes_on_the_results": {"notes": ["At Hf1, Hf2 and N, a coarser mesh of k-points may change the gradient by up to a quarter, or by 0.04 × 10²¹ V/m² where it is small.", "Where the asymmetry is near 1, Vzz's sign and axis say little."]}, "run_times": {"this_property": ["r²SCAN single point with electric field gradients, 2 runs (10 atoms): 27 s (1,008 k-points) and 1.7 min (2,112 k-points) on 16 vCPUs (AMD EPYC)."]}}